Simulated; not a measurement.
{"formula": "Fe2Ni2Cu", "space_group": "C2/m", "property": "optical response and colour of a metal", "method": {"name": "r²SCAN", "program": "dft", "known_error": "In our tests on 21 metals, its reflectance near 633 nm missed the measured one by 4 percentage points in the median, but by 19 to 28 in copper, TiN and AuAl₂, and in an earlier test by 38 in VN."}, "notes": ["The spectrum is that of independent particles, without local fields or spin–orbit coupling. The free electrons' damping isn't calculated, but taken as 0.1 eV. The transitions between bands are smeared by 0.1 eV, and their lifetimes, which would smooth peaks and dips, are left out.", "A reflectance is a flat surface's at normal incidence, and the colour is that of its mirror reflection in daylight. They and ε are means over polarisations. The film is free-standing and has that mean ε, and the sunlight is AM1.5G. The sphere is far smaller than the wavelength, and a value for a range is a mean over photon energy.", "r²SCAN puts the filled d bands of Cu too high, so any transitions from them begin too low, in a true metal by some tenths of an eV. These are the figures of the magnetic order that is given, and can change much with that order. The plasma energy and colour can be far off if the moments are false.", "The lowest plasmon is taken as the first energy at which ε₁ rises through zero with an ε₂ under 2, or under 5 if that zero is sharp. The strongest peak of energy loss can lie far higher. Over 8 eV ε₁ often grazes zero, so the plasmon can be many eV wide, and another zero could have counted. Its energy hasn't been tested against measurement.", "The remaining notes are on the crystal's structure and ground state.", "r²SCAN puts the magnetic metals Cr, Fe and Co too low in energy beside many of their compounds, so one that has been made can seem unstable, most of all where that element is among its competing phases.", "r²SCAN can give a metal moments that are too large, or that the real one lacks, and can choose the wrong order."], "values": {"unscreened_plasma_energy_of_free_electrons_eV": 6.5, "least_unscreened_plasma_energy_over_polarisations_eV": 6.43, "polarisation_of_plasmon_and_onset": "none, as they are those of the mean ε", "lowest_plasmon_eV": 11.78, "interband_onset_eV": null, "reflectance_percent": {"450 nm": 59, "550 nm": 61, "633 nm": 60, "650 nm": 61}, "permittivity_at_633_nm": {"ε1": -5.5, "ε2": 22}, "interband_ε2": {"0.5 eV": 53, "0.75 eV": 29, "1 eV": 24, "1.25 eV": 20, "1.5 eV": 21, "2 eV": 21, "3 eV": 14, "5 eV": 5.9}, "plasmonic_quality_−ε1/ε2_at_633_nm": 0.25, "colour_CIELAB": {"L*": 82, "a*": -1, "b*": 1, "C*": 1}, "sunlight_absorbed_by_an_opaque_piece_percent": 33, "daylight_through_a_10_nm_film_percent": 20, "width_of_hyperbolic_range_eV": 0.0, "absorption_of_a_small_sphere_in_water_um2_per_um3": {"400 to 700 nm": 15, "700 to 1350 nm": 5.1}, "mean_interband_ε2_from_800_to_2500_nm": 26}, "structure": {"cell": {"a": 7.666, "b": 3.629, "c": 5.487, "beta": 132.34}, "sites": [["Fe", "4i", 0.2056, 0, 0.6186], ["Ni", "4i", 0.4037, 0, 0.2049], ["Cu", "2a", 0, 0, 0]], "relaxed_in": "r²SCAN", "starting_structure": "a calculated one from the Alexandria database"}, "ground_state": {"method": "r²SCAN", "program": "dft", "energy_above_hull_meV_per_atom": 85, "magnetic_order": "ferromagnetic"}, "notes_on_the_results": {"notes": ["The free electrons' plasma energy is 6.50 eV (6.6 at 66° from a, 6.5 along b and 6.4 at 23° from c). With the transitions between bands, the lowest plasmon lies at 11.78 eV, where the mean ε₁ rises through zero and ε₂, with the free electrons' part, is 1.7.", "Up to 8 eV, the mean ε₂ of the transitions between bands has a local peak of 5.0 at 7.2 eV. It is already over 1 at 0.3 eV, the lowest energy that is looked at, so no onset is given. A clear window, in which it stays under 1 just above the plasmon, is looked for only where the plasmon lies under 5 eV.", "At 633 nm, depending on the polarisation, the reflectance runs from 57 to 64%, a contrast of 7 points.", "The absorption of a small sphere of it in water has no strong, clear peak between 0.5 and 5 eV, but rises to 87 μm² per μm³ by 5 eV. The sphere's plasmon needs ε₁ near −3.5 and a small ε₂.", "From 6.84 eV to 7.12 eV, ε₁ is negative for one polarisation and positive for another. But to count as hyperbolic it has to be larger in size than ε₂ in both, and no such range is 0.05 eV wide. Within that stretch it comes nearest at 6.96 eV, where ε is −0.51 + 4.0i at 5° from a and 0.35 + 4.1i nearly perpendicular to the ab plane."]}, "run_times": {"this_property": ["r²SCAN single point with independent-particle optics (5 atoms, 1,620 k-points, 810-point k-mesh for the optics, 90 bands, k·p interpolation between the k-points, spin-polarised): 87 s on 16 vCPUs (AMD EPYC)."]}}